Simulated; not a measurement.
{"formula": "YScMg", "space_group": "P4/nmm", "property": "electric field gradients and quadrupole couplings", "method": {"name": "r²SCAN", "program": "dft", "known_error": "In our tests on 74 crystals, none a known magnet or with a U, 83 quadrupole couplings lay typically 10% from the measured ones, but small ones can be far off, and in four salts with nearly degenerate d orbitals Fe's Mössbauer splittings were mostly 1.6 to 3 times too large."}, "notes": ["The gradients are for atoms at rest. Vzz is the tensor's principal value of largest size. A coupling is the size of eQVzz/h, for the isotope's tabulated quadrupole moment Q (Stone, IAEA, INDC(NDS)-0833, 2021).", "The gradients are those of the magnetic state, whose order, uneven filling of the orbitals or slight distortion can give a site a gradient or an asymmetry that the structure's symmetry forbids. Where it makes a site's atoms differ, the largest is given. An NQR line leaves out the hyperfine field of that order, which would split it.", "The remaining notes are on the crystal's structure and ground state.", "r²SCAN can give a metal moments that are too large, or that the real one lacks, and can choose the wrong order."], "caution": "Some of these results are doubtful; see the notes after them.", "values": {"sites": {"Y": {"Vzz_1e21_V_per_m2": -2.04, "asymmetry": 0.0}, "Sc": {"Vzz_1e21_V_per_m2": 0.03}, "Mg": {"Vzz_1e21_V_per_m2": -0.27, "asymmetry": 0.0, "isotope": "25Mg", "quadrupole_coupling_size_MHz": 1.32, "highest_NQR_line_MHz": 0.397}}}, "structure": {"origin_choice": 2, "cell": {"a": 3.439, "c": 13.805}, "sites": [["Y", "2c", 0.25, 0.25, 0.2431], ["Sc", "2c", 0.25, 0.25, 0.5811], ["Mg", "2c", 0.25, 0.25, 0.9298]], "relaxed_in": "r²SCAN", "starting_structure": "a calculated one from the Alexandria database"}, "ground_state": {"method": "r²SCAN", "program": "dft", "energy_above_hull_meV_per_atom": 71, "magnetic_order": "antiferromagnetic", "kind_of_order_is_decided_in_this_method": false}, "notes_on_the_results": {"notes": ["At Y and Mg, a coarser mesh of k-points may change the gradient by up to a quarter, or by 0.04 × 10²¹ V/m² where it is small.", "At Sc the asymmetry comes out as 0.00, with Vzz along c, and 45Sc's coupling and highest NQR line as 0.16 and 0.034 MHz. Only Vzz is given as a value, and it shows only that the gradient is near zero, since in a metal so small a one may be mostly the k-mesh's noise.", "The remaining notes are on the crystal's structure and ground state.", "The magnetic order is undecided, since the lowest states are too close to rank with confidence."]}, "run_times": {"this_property": ["r²SCAN single point with electric field gradients, 2 runs (12 atoms, spin-polarised): 29 s (288 k-points) and 81 s (676 k-points) on 16 vCPUs (Intel Xeon)."]}}